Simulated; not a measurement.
{"formula": "Ca3Ga2As4", "space_group": "Pnnm", "property": "surface energy and band edges", "of": {"face": "(1 1 0)", "termination": "As, with Ga at 0.27 Å, Ca at 0.66 Å and As at 1.60 Å beneath it as cut"}, "method": {"name": "r²SCAN on a slab, with HSE06 for the band edges that are marked so", "program": "dft", "known_error": "In our tests on ten faces, ionisation energies were on average 0.4 eV off in HSE06 and 0.8 in r²SCAN, and up to 1.1 and 1.7 too low (MgO), and seven faces' affinities 0.3 and 0.4 eV off on average, and up to 0.9 and 1.2; the surface energy is untested."}, "notes": ["The band edges are the crystal's own, and leave out the face's states in the gap.", "The cut isn't flat, but goes round some atoms.", "The slab is bare and stoichiometric. A learned potential (PET-OMat) chose its cut and starting positions, from which r²SCAN relaxed it, with its middle held. A reconstruction may have been missed."], "caution": "The crystal's structure or ground state is in some doubt; see the notes after the results.", "values": {"surface_energy_J_per_m2": 0.67, "ionisation_energy_eV": 4.66, "electron_affinity_eV": 4.07, "ionisation_energy_hse06_eV": 4.78, "electron_affinity_hse06_eV": 3.94, "gap_at_face_eV": 0.39, "filled_surface_states_above_valence_top_eV": 0.2, "tensile_surface_stress_averaged_over_directions_N_per_m": 0.1, "outer_atoms_move_out_from_slab_middle_A": {"As": -0.07}}, "structure": {"cell": {"a": 6.591, "b": 15.734, "c": 4.156}, "sites": [["Ca", "2a", 0, 0, 0], ["Ca", "4g", 0.2853, 0.1966, 0], ["Ga", "4g", 0.1329, 0.4142, 0], ["As", "4g", 0.2432, 0.8343, 0], ["As", "4g", 0.2379, 0.5665, 0]], "relaxed_in": "r²SCAN", "starting_structure": "a calculated one from the Alexandria database", "slab": {"atoms": 54, "thickness_A": 18.2, "surface_cell": {"a": 4.16, "b": 17.06, "gamma": 90.0}}}, "ground_state": {"method": "r²SCAN", "program": "dft", "energy_above_hull_meV_per_atom": 0, "magnetic_order": "none"}, "notes_on_the_results": {"notes": ["The cut breaks 5.6 Ca–As (3.06 to 3.15 Å) and 5.6 Ga–As (2.46 to 2.50 Å) bonds per nm², besides 2.8 Ca–As (3.52 Å) contacts, for the two new faces together.", "The remaining notes are on the crystal's structure and ground state.", "Learned potentials relaxed some other structures of this formula and put them higher, and DFT didn't calculate them, so one may still be lower.", "At its size, the gap in r²SCAN is typically 20 to 40% too narrow, by our tests, and can be under half the real one."]}, "run_times": {"this_property": ["The learned potential PET-OMat, first guess at the structure, which DFT may not use (18 atoms): 8 s on 4 vCPUs (AMD EPYC).", "The learned potential PET-OMat, screening and relaxations of candidate slabs, 3 runs (at most 128 atoms): from 27 s (1 face) to 7.3 min (13 faces) on 16 vCPUs (AMD EPYC), summing to 9.0 min.", "r²SCAN relaxation in a fixed cell, 6 runs (cell with vacuum): from 47 s (36 atoms, 12 k-points, 5 steps) to 2.6 min (108 atoms, 6 k-points, 4 steps) on 16 vCPUs (Intel Xeon), summing to 8.8 min.", "r²SCAN single point, 10 runs: from 33 s (36 atoms, 48 k-points) to 4.2 min (54 atoms, 52 k-points, cell with vacuum) on 16 vCPUs (Intel Xeon), summing to 15 min.", "r²SCAN single point, 6 runs: from 28 s (18 atoms, 12 k-points, cell with vacuum) to 54 s (36 atoms, 4 k-points, cell with vacuum) on 4 vCPUs (Intel Xeon), summing to 4.3 min.", "r²SCAN single point with band energies, 3 runs (cell with vacuum): from 2.1 min (54 atoms, 14 k-points, bands at 21 k-points) to 5.8 min (108 atoms, 8 k-points, bands at 14 k-points) on 16 vCPUs (Intel Xeon), summing to 10 min.", "r²SCAN single point with band energies, 2 runs (18 atoms, bands at 1 k-point): 21 s (32 k-points) and 28 s (64 k-points) on 4 vCPUs (Intel Xeon).", "HSE06 single point with band energies (18 atoms, 32 k-points, bands at 2 k-points): 29 s on 32 vCPUs (Intel Xeon).", "HSE06 single point, 3 runs (cell with vacuum): from 64 s (18 atoms, 12 k-points) to 7.4 min (72 atoms, 4 k-points) on 16 vCPUs (Intel Xeon), summing to 10 min.", "Together these used 15 vCPU-hours.", "These runs were for 4 cuts of its faces together."]}}